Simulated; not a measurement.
{"formula": "Na2In3Ge", "space_group": "Cm", "property": "Bader charges", "method": {"name": "r²SCAN, with Bader's analysis of the density", "program": "our DFT code", "known_error": "In our tests on over 100 crystals, our DFT code's and VASP's mean charges of an element differed by 0.01 e in the median, and by about 0.3 e at most, in perchlorates, where our DFT code's match a calculation with all the electrons."}, "notes": ["Sites are numbered by element in the order of the structure's list, and are given only where an element's atoms differ by 0.05 e or more.", "A Bader charge is not an oxidation state: in a salt it's usually smaller, and in an alloy it also counts how the atoms share the space.", "Our own script averages the atoms' charges, and gives any maximum of the density on a bond between two like atoms of a non-metal or metalloid to those atoms.", "Electrons between the atoms, as in an electride, count as an atom's unless the density has a maximum there."], "structure": {"cell": {"a": 11.125, "b": 4.601, "c": 7.944, "beta": 130.24}, "sites": [["Na", "2a", 0, 0, 0], ["Na", "2a", 0.1516, 0, 0.6637], ["In", "2a", 0.4074, 0, 0.2414], ["In", "2a", 0.4328, 0, 0.6351], ["In", "2a", 0.7318, 0, 0.3967], ["Ge", "2a", 0.7244, 0, 0.0327]], "relaxed_in": "r²SCAN", "starting_structure": "a calculated one from the Alexandria database"}, "values": {"mean_charges_e": {"Na": 0.82, "In": -0.24, "Ge": -0.91}, "charges_of_unlike_sites_e": {"In1": -0.08, "In2": -0.46, "In3": -0.19}, "mean_basin_volumes_Å3": {"Na": 10.6, "In": 33.4, "Ge": 33.8}}, "ground_state": {"method": "r²SCAN", "program": "our DFT code", "energy_above_hull_meV_per_atom": 25, "magnetic_order": "none"}, "run_times": {"this_property": ["Our DFT code, r²SCAN single point with Bader charges (6 atoms, 648 k-points): 44 s on 4 vCPUs (Intel Xeon)."]}}